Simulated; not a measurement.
{"formula": "C6H7ClN2O3", "space_group": "P2_1/c", "property": "spin–orbit splittings at the band edges", "method": {"name": "r²SCAN with spin–orbit coupling", "program": "dft", "known_error": "In our tests on 11 semiconductors with no atom heavier than tellurium, r²SCAN's split-off energies were typically 5% under the measured ones (in Carrier and Wei, arXiv:cond-mat/0403409), while its gaps are usually too narrow, and its spin splittings have had only one test against measurement (Sakano et al., arXiv:1205.3005)."}, "notes": ["The bands, and so the gap, were made self-consistent with spin–orbit coupling, with no atom moved.", "The crystal has an inversion, which with time reversal keeps every level twofold, so no band's spins are split.", "Coordinates of k are in the reciprocal axes of the conventional cell.", "The remaining notes are on the crystal's structure and ground state.", "In a crystal of molecules, the gap in r²SCAN+rVV10 was typically 35 to 45% narrower than by G₀W₀ in our tests."], "values": {"r²SCAN_gap_without_the_coupling_eV": 2.16, "r²SCAN_gap_with_the_coupling_eV": 2.14, "valence_top_at": "Γ", "conduction_bottom_at": "near k = (0.5, 0.46, 0)", "valence_spin_splitting_meV": 0, "valence_spin_splitting_coefficient_α_eV_Å": 0, "conduction_spin_splitting_meV": 0, "conduction_spin_splitting_coefficient_α_eV_Å": 0}, "structure": {"cell": {"a": 10.098, "b": 7.049, "c": 12.249, "beta": 120.66}, "sites": [["C", "4e", 0.1493, 0.0855, 0.005], ["C", "4e", 0.2034, 0.108, 0.1318], ["C", "4e", 0.2375, 0.7276, 0.5343], ["C", "4e", 0.2795, 0.5427, 0.7165], ["C", "4e", 0.294, 0.7145, 0.663], ["C", "4e", 0.3392, 0.1583, 0.3897], ["H", "4e", 0.0874, 0.1973, 0.936], ["H", "4e", 0.1229, 0.5865, 0.3599], ["H", "4e", 0.1824, 0.2419, 0.1638], ["H", "4e", 0.222, 0.2107, 0.3489], ["H", "4e", 0.2446, 0.6436, 0.9899], ["H", "4e", 0.393, 0.1379, 0.4914], ["H", "4e", 0.4079, 0.2456, 0.8686], ["O", "4e", 0.337, 0.5283, 0.8392], ["O", "4e", 0.3874, 0.4834, 0.1817], ["O", "4e", 0.4227, 0.6212, 0.3522], ["N", "4e", 0.1682, 0.5794, 0.4592], ["N", "4e", 0.3729, 0.6191, 0.238], ["Cl", "4e", 0.0309, 0.5117, 0.1819]], "relaxed_in": "r²SCAN+rVV10", "starting_structure": "a measured one from the Crystallography Open Database"}, "ground_state": {"method": "r²SCAN+rVV10", "program": "dft", "energy_above_hull_meV_per_atom": 419, "magnetic_order": "none"}, "notes_on_the_results": {"notes": ["Without the coupling, neither edge is a threefold level that lies clear of the other bands, so no split-off energy is given.", "The remaining notes are on the crystal's structure and ground state.", "Its volume ends 7% smaller than in the measured structure from which it began. The calculation leaves out thermal and zero-point expansion."]}, "run_times": {"this_property": ["r²SCAN single point, 2 runs (76 atoms): 12 s (18 k-points) and 23 s (54 k-points) on 16 vCPUs (Intel Xeon).", "r²SCAN single point with band energies, 2 runs (76 atoms, 18 k-points): 25 s (bands at 59 k-points) and 28 s (bands at 35 k-points) on 16 vCPUs (Intel Xeon).", "r²SCAN+SOC single point with band energies (76 atoms, 18 k-points, with a search for the band edges over many further k-points): 49 s on 16 vCPUs (Intel Xeon).", "Together these used 37 vCPU-minutes."]}}